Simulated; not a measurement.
{"formula": "ScTiAl2", "space_group": "P4/mmm", "property": "relaxed structure and formation energy", "method": {"name": "r²SCAN", "program": "dft", "known_error": "On alloys and other crystals with few anions or none in our tests, it missed measured formation enthalpies by 0.05 eV per atom and volumes by 1.5% on average. Its competing phases and elements may have used any of our builds. Put on one zero, their energies agreed within 0.13 meV per atom in nine of ten, but about one magnetic run in fifty ended in another state."}, "notes": ["A learned potential took the relaxation's first steps, and DFT finished it. No distortion of lower symmetry was looked for, except any that an order of spins or orbitals brings, so the crystal may be unstable against one.", "The hull is built from a list of measured and predicted phases of these elements, in the same method. Most of those were relaxed by a learned potential and then loosely by DFT, which in a few left the potential's cell as it was.", "In our tests the cohesive energies of 22 transition metals missed by 0.4 eV per atom on average, and a compound carries its elements' errors in proportion.", "The states at the Fermi level are averaged over about 0.1 eV.", "The formation energy is relative to hcp Sc (ferromagnetic in r²SCAN, unlike the real metal; the moments lower that metal by about 40 meV per Sc atom), ω-Ti (lower in r²SCAN than its usual form) and fcc Al.", "r²SCAN can give a metal moments that are too large, or that the real one lacks, and can choose the wrong order."], "values": {"formation_energy_eV_per_atom": -0.437, "energy_above_hull_meV_per_atom": 24, "cohesive_energy_eV_per_atom": 4.41, "band_gap_eV": 0.0, "states_at_fermi_level_per_eV_per_atom": 0.47, "unenhanced_sommerfeld_coefficient_mJ_per_K2_per_mol_of_atoms": 1.12, "density_g_per_cm3": 3.41, "volume_Å3_per_atom": 17.85, "magnetic_order": "antiferromagnetic", "kind_of_order_is_decided_in_this_method": true, "net_moment_μB_per_formula_unit": 0.0, "dimensions_of_bonding": 3, "is_polar": false, "nearest_neighbours_Å": {"Al–Al": 2.9, "Sc–Ti": 2.9}, "neighbours": {"Sc": "4 Ti at 2.90 Å and 8 Al at 2.95 Å [cuboctahedron]", "Ti": "4 Sc at 2.90 Å and 8 Al at 2.95 Å [cuboctahedron]", "Al": "4 Al at 2.90 Å, 4 Sc at 2.95 Å and 4 Ti at 2.95 Å [cuboctahedron]"}, "lowest_mixture_of_other_formulas": [{"formula": "TiAl", "space_group": "P4/mmm", "share_of_atoms": 0.5, "formation_energy_eV_per_atom": -0.444, "structure_is_from": "the Materials Project"}, {"formula": "ScAl", "space_group": "Pbam", "share_of_atoms": 0.5, "formation_energy_eV_per_atom": -0.479, "structure_is_from": "OQMD"}], "energy_above_that_mixture_meV_per_atom": 24}, "structure": {"cell": {"a": 4.097, "c": 4.254}, "sites": [["Sc", "1a", 0, 0, 0], ["Ti", "1c", 0.5, 0.5, 0], ["Al", "2e", 0, 0.5, 0.5]], "relaxed_in": "r²SCAN", "before_relaxation": {"source": "a calculated one from the Alexandria database", "space_group": "P4/mmm", "cell": {"a": 4.145, "c": 4.157}, "sites": [["Sc", "1a", 0, 0, 0], ["Ti", "1c", 0.5, 0.5, 0], ["Al", "2e", 0, 0.5, 0.5]]}}, "notes_on_the_results": {"notes": ["Another structure of this formula, one from Alexandria in space group P4/mmm too, lies 1 meV per atom above the crystal, which counts as a tie, and its volume is about 2% smaller."]}, "run_times": {"relaxation_and_ground_state": ["The learned potential PET-MAD, first guess at the structure, which DFT may not use (4 atoms): 16 s on 4 vCPUs (AMD EPYC).", "r²SCAN single point, 13 runs: from 5 s (4 atoms, 588 k-points, light settings) to 21 s (8 atoms, 576 k-points, spin-polarised) on 4 vCPUs (Intel Xeon), summing to 2.5 min.", "r²SCAN relaxation (4 atoms, 588 k-points, spin-polarised, 5 steps): 19 s on 4 vCPUs (Intel Xeon).", "r²SCAN relaxation, 2 runs (spin-polarised): 6 s (8 atoms, 294 k-points, 4 steps) and 16 s (4 atoms, 2,816 k-points, 5 steps) on 16 vCPUs (Intel Xeon).", "r²SCAN single point with band energies (8 atoms, 576 k-points, bands at 160 k-points, spin-polarised): 14 s on 16 vCPUs (Intel Xeon).", "Together these used 22 vCPU-minutes."]}}